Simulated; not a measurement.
{"formula": "Zr2Co15Ni2", "space_group": "R-3m", "property": "Bader charges", "method": {"name": "r²SCAN, with Bader's analysis of the density", "program": "our DFT code", "known_error": "In our tests on over 100 crystals, our DFT code's and VASP's mean charges of an element differed by 0.01 e in the median, and by about 0.3 e at most, in perchlorates, where our DFT code's match a calculation with all the electrons."}, "notes": ["Sites are numbered by element in the order of the structure's list, and are given only where an element's atoms differ by 0.05 e or more.", "A Bader charge is not an oxidation state: in a salt it's usually smaller, and in an alloy it also counts how the atoms share the space.", "Our own script averages the atoms' charges, and gives any maximum of the density on a bond between two like atoms of a non-metal or metalloid to those atoms.", "Electrons between the atoms, as in an electride, count as an atom's unless the density has a maximum there.", "The remaining notes are on the crystal's structure and ground state.", "r²SCAN puts the magnetic metals Cr, Fe and Co too low in energy beside many of their compounds, so one that has been made can seem unstable, most of all where that element is among its competing phases.", "r²SCAN can give a metal moments that are too large, or that the real one lacks, and can choose the wrong order."], "values": {"mean_charges_e": {"Zr": 1.71, "Co": -0.2, "Ni": -0.23}, "charges_of_unlike_sites_e": {"Co1": -0.15, "Co2": -0.18, "Co3": -0.24}, "mean_basin_volumes_Å3": {"Zr": 13.7, "Co": 11.9, "Ni": 11.9}}, "structure": {"cell": {"a": 8.137, "c": 11.989}, "sites": [["Zr", "6c", 0, 0, 0.3347], ["Co", "9d", 0.5, 0, 0.5], ["Co", "18f", 0.2981, 0, 0], ["Co", "18h", 0.1652, 0.8348, 0.4876], ["Ni", "6c", 0, 0, 0.0997]], "relaxed_in": "r²SCAN", "starting_structure": "a calculated one from the Alexandria database"}, "ground_state": {"method": "r²SCAN", "program": "our DFT code", "energy_above_hull_meV_per_atom": 55, "magnetic_order": "ferromagnetic"}, "run_times": {"this_property": ["Our DFT code, r²SCAN single point with Bader charges (19 atoms, 500 k-points, spin-polarised): 97 s on 16 vCPUs (Intel Xeon)."]}}